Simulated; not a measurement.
{"title": "SiH₄(g) → SiH₃* + H*, at the two atoms of one dimer (bare Si and bare Si) on Si₀.₂₅Ge₀.₇₅(001)-2×1, strained to the lattice of Si (−3.0%)", "sort": "dissociative adsorption", "process": "epitaxy on Si₀.₂₅Ge₀.₇₅ from the vapour, or its doping, pretreatment or contamination", "equation": "SiH₄(g) → SiH₃* + H*", "surface": "Si₀.₂₅Ge₀.₇₅(001)-2×1, strained to the lattice of Si (−3.0%): rows of dimers, eight to a cell. It is clean. The site is the two atoms of one dimer (Si and Si), which are bare. In the equation, * marks a group on the surface.", "molecules": ["silane"], "series": [{"series": "dissociative adsorption, as the crystal changes (reaction: SiH₄(g) → SiH₃* + H*; face: (001)-2×1; cover of the other sites: none; strain: that of growth on Si; at the two atoms of one dimer (bare Si and bare Si))", "what_changes": "the crystal", "here": "Si₀.₂₅Ge₀.₇₅"}, {"series": "dissociative adsorption, as the strain changes (reaction: SiH₄(g) → SiH₃* + H*; crystal: Si₀.₂₅Ge₀.₇₅; face: (001)-2×1; cover of the other sites: none; at the two atoms of one dimer (bare Si and bare Si))", "what_changes": "the strain", "here": "that of growth on Si"}, {"series": "dissociative adsorption, as the reaction changes (crystal: Si₀.₂₅Ge₀.₇₅; face: (001)-2×1; cover of the other sites: none; strain: that of growth on Si; at the two atoms of one dimer (bare Si and bare Si))", "what_changes": "the reaction", "here": "SiH₄(g) → SiH₃* + H*"}], "method": {"slab": "The slab has 7 atomic layers, and was built, before its strain, at the weighted mean of the r²SCAN+rVV10 lattice constants of Si and Ge. Its atoms are in one fixed random arrangement, apart from the site's, and other arrangements would give other values. Its lowest two layers are held, as is the underside's ending of H. The top's reconstruction and cover were chosen, and weren't tested against others. For this record DFT relaxed all but the 64 held atoms of the slab's 144 (Ge₈₃Si₂₉H₃₂), in a periodic cell of 15.37 by 15.37 Å at 90° (2.36 nm²) that is 25 Å high.", "dft": "Plane-wave PAW DFT in our DFT code, with a cutoff of 510 eV (around which the plane waves fade out), the single k-point (0.25, 0.25), Gaussian smearing of 0.02 eV and a dipole correction. Each gas is one molecule in a box, at the same cutoff. Structures were converged on r²SCAN+rVV10's own forces, to 0.03 eV/Å unless a doubt says otherwise, by our optimiser, in which a learned potential only chooses the next point. Each energy is then a single point with a search for lower electronic states, magnetic ones included. The values in HSE06-D3(BJ), rev-vdW-DF2 and RPBE are such single points on r²SCAN+rVV10's structures, and not those methods' own minima or saddles. RPBE has no dispersion term, so can put a state that dispersion binds, as it does a large adsorbed molecule, far too high.", "search": "Paths were searched with the potential PET-MAD (PET-MAD-S 1.6, learned from r²SCAN without spin), with D3(BJ) added. From 2 choices of reacting atoms it relaxed 198 poses with the bonds half made, tried to climb from 12 of them to saddles, and drove the bonds from 20 other starts, and found 13 paths, repeats included. Some of those tries were on this slab with its other bare atoms of group IV capped by H, since the potential can let them catch the fragments. A saddle from there was only a first guess on the bare slab. 2 of the lowest paths were then tried in DFT. The record gives one that runs downhill from the gas if there is one, and otherwise the lowest, preferring those without side reactions. Each saddle has a negative curvature in DFT, and was followed down on both sides. A lower path, or another reaction altogether, may exist. Any barrier between the gas and the path's start wasn't searched for in DFT.", "zero_point_terms": "They are harmonic, from the vibrations of 11 atoms at and around the reacting bonds, with all the others held. Each is for r²SCAN+rVV10's own states, and needn't suit a method whose value is between others.", "warnings": "The optimiser's points go through the program's interface for dynamics, which can warn of a trajectory's energy whenever the search jumps to an unrelated structure. A real change of electronic state at a given structure shows against its single point, and is then listed as a doubt."}, "known_errors": ["This sort of step missed our check against measurements. Against 3 measured activation energies of hydrides' and HCl's sticking on Si(001) and Ge(001), with zero-point terms added and the lowest of our mechanisms for each, r²SCAN+rVV10 was off by 0.33 eV on average (98% of their mean size), and too low in each. On the same structures the error was 0.26 eV (77%) in HSE06-D3(BJ), 0.21 eV (62%) in rev-vdW-DF2, 0.19 eV (57%) in RPBE. An apparent activation energy of sticking is only a rough measure of the saddle's energy from the gas.", "In 94 random steps of this kind, a second search with two to four times the tries found a path more than 0.1 eV lower, or one with no barrier, in 6, where barriers averaged 1.0 eV. Six slower ones hadn't ended, and neither search can find a mechanism that wasn't among its routes.", "On our structures, mostly of non-metals, VASP's single points repeated 133 of r²SCAN+rVV10's barriers to 0.008 eV on average (1% of their mean size), and 159 reaction energies to 0.012 eV (1%). A finer k-mesh moved such values by under 0.01 eV on average (under 1%), and by 0.17 eV at most.", "Energies are electronic ones, extrapolated to no smearing, with no zero-point, thermal or entropy terms and no spin–orbit coupling. They hold for this slab and coverage, and the slab's size wasn't varied for this case."], "reacting_bonds": {"site_and_mechanism": "SiH₃ goes to a surface Si atom and H to the other", "bonds_to_form": ["Si145–Si12", "H146–Si11"], "bonds_to_break": ["Si145–H146"]}, "outcome": "One saddle was found on the path.", "values": [{"quantity": "barrier", "definition": "The energy of the saddle less that of the path's start.", "eV": {"r²SCAN+rVV10": 0.28, "HSE06-D3(BJ)": 0.33, "rev-vdW-DF2": 0.38, "RPBE": 0.36}, "agreement": "The slab's 3 methods with dispersion span 0.10 eV, or 36% of r²SCAN+rVV10's value.", "zero_point_term_to_add_eV": {"r²SCAN+rVV10": -0.02}}, {"quantity": "saddle's energy from the gas", "definition": "The energy of the saddle less that of the reactants apart. It's negative where the saddle lies below the gas's level.", "eV": {"r²SCAN+rVV10": -0.08, "HSE06-D3(BJ)": -0.13, "rev-vdW-DF2": 0.09, "RPBE": 0.44}, "agreement": "The slab's 3 methods with dispersion disagree on the sign, and span 0.22 eV. RPBE, without dispersion, has the opposite sign to r²SCAN+rVV10.", "zero_point_term_to_add_eV": {"r²SCAN+rVV10": 0.02}}, {"quantity": "reverse barrier", "definition": "The energy of the saddle less that of the path's end.", "eV": {"r²SCAN+rVV10": 2.11, "HSE06-D3(BJ)": 2.12, "rev-vdW-DF2": 1.98, "RPBE": 1.98}, "agreement": "The slab's 3 methods with dispersion span 0.14 eV, or 7% of r²SCAN+rVV10's value.", "zero_point_term_to_add_eV": {"r²SCAN+rVV10": -0.04}}, {"quantity": "largest rise", "definition": "Each method's own largest rise from one state to a later one, between the reactants and the products, among the states that it calculated. In r²SCAN+rVV10 it's from the path's start to the saddle.", "eV": {"r²SCAN+rVV10": 0.28, "HSE06-D3(BJ)": 0.33, "rev-vdW-DF2": 0.38, "RPBE": 0.44}, "agreement": "The slab's 3 methods with dispersion span 0.10 eV, or 36% of r²SCAN+rVV10's value.", "zero_point_term_to_add_eV": {"r²SCAN+rVV10": -0.02}}, {"quantity": "adsorption energy", "definition": "The energy of the path's start less that of the reactants apart. It's negative where the gas binds, before it reacts. Only places near the reacting sites were searched.", "eV": {"r²SCAN+rVV10": -0.36, "HSE06-D3(BJ)": -0.46, "rev-vdW-DF2": -0.29, "RPBE": 0.07}, "agreement": "The slab's 3 methods with dispersion agree on the sign, and span 0.17 eV, or 47% of r²SCAN+rVV10's value. RPBE, without dispersion, has the opposite sign to r²SCAN+rVV10.", "zero_point_term_to_add_eV": {"r²SCAN+rVV10": 0.03}}, {"quantity": "reaction energy", "definition": "The energy of the path's end less that of the reactants apart. It's negative where the step releases energy. The product is the minimum in which this path ends, and may not be the lowest.", "eV": {"r²SCAN+rVV10": -2.19, "HSE06-D3(BJ)": -2.24, "rev-vdW-DF2": -1.89, "RPBE": -1.55}, "agreement": "The slab's 3 methods with dispersion agree on the sign, and span 0.35 eV, or 16% of r²SCAN+rVV10's value. RPBE, without dispersion, has the same sign as r²SCAN+rVV10.", "zero_point_term_to_add_eV": {"r²SCAN+rVV10": 0.06}}], "rate_constants": {"about": "log₁₀ of rates in s⁻¹ over one saddle at one site, by harmonic transition-state theory. Each takes its method's energies, and r²SCAN+rVV10's quantum vibrations of the atoms that the zero-point terms cover, with those under 50 cm⁻¹ raised to that. The spread is that of the methods with dispersion. It isn't the whole error, since tunnelling, other paths, anharmonic motion and the other atoms' entropy are left out. None is given where a barrier is too low for the theory, or from a molecule that the method binds by under 3kT. They haven't been checked against measurements, and aren't rates of growth or etching.", "tables": [{"of": "From the gas over the saddle. It's for a free site and an ideal gas at 1 Torr, and holds while adsorbed molecules mostly desorb again. None is given where they would mostly fill the site.", "rates": [{"celsius": 300, "log10_per_second": {"r²SCAN+rVV10": 3.0, "HSE06-D3(BJ)": 3.4, "rev-vdW-DF2": 1.5, "RPBE": -1.5}, "spread_in_decades": 1.9}, {"celsius": 400, "log10_per_second": {"r²SCAN+rVV10": 3.0, "HSE06-D3(BJ)": 3.4, "rev-vdW-DF2": 1.8, "RPBE": -0.8}, "spread_in_decades": 1.6}, {"celsius": 500, "log10_per_second": {"r²SCAN+rVV10": 3.0, "HSE06-D3(BJ)": 3.3, "rev-vdW-DF2": 1.9, "RPBE": -0.3}, "spread_in_decades": 1.4}]}, {"of": "From the path's start over the saddle. The molecule can desorb instead, so this doesn't rank gases by how readily they react.", "rates": [{"celsius": 300, "log10_per_second": {"r²SCAN+rVV10": 9.6, "HSE06-D3(BJ)": 9.2, "rev-vdW-DF2": 8.7, "RPBE": null}, "spread_in_decades": 0.9}, {"celsius": 400, "log10_per_second": {"r²SCAN+rVV10": 9.9, "HSE06-D3(BJ)": 9.6, "rev-vdW-DF2": 9.2, "RPBE": null}, "spread_in_decades": 0.7}, {"celsius": 500, "log10_per_second": {"r²SCAN+rVV10": 10.2, "HSE06-D3(BJ)": 9.9, "rev-vdW-DF2": 9.6, "RPBE": null}, "spread_in_decades": 0.6}]}, {"of": "Backwards from the path's end over the saddle.", "rates": [{"celsius": 300, "log10_per_second": {"r²SCAN+rVV10": -5.6, "HSE06-D3(BJ)": -5.7, "rev-vdW-DF2": -4.5, "RPBE": -4.5}, "spread_in_decades": 1.2}, {"celsius": 400, "log10_per_second": {"r²SCAN+rVV10": -2.9, "HSE06-D3(BJ)": -2.9, "rev-vdW-DF2": -1.9, "RPBE": -1.9}, "spread_in_decades": 1.0}, {"celsius": 500, "log10_per_second": {"r²SCAN+rVV10": -0.9, "HSE06-D3(BJ)": -0.9, "rev-vdW-DF2": 0.0, "RPBE": 0.0}, "spread_in_decades": 0.9}]}]}, "notes": ["HSE06-D3(BJ)'s values are less sure, since the program warned of the surface before the step, the path's start, the saddle and the path's end (dispersion reference change)."], "states": {"about": "All of these are r²SCAN+rVV10's, unless a key names another method. An atom's number is its place in the cell, and a bonded neighbour is any atom within about 1.3 times the sum of the covalent radii, which at a saddle can be a mere contact. Energies count from the surface before the step, with any arriving gas far away. An imaginary wavenumber is from DFT's curvature along a direction that the optimiser's model gave, so its size is a lower limit. Stiff vibrations are the harmonic ones above 1300 cm⁻¹, of the atoms around the reacting bonds alone. Bader's charges are left out where their basins were doubtful, and on a slab with covalent bonds between like atoms, where their signs can mislead. Löwdin's are on another scale, and are too positive by the electrons that their orbitals miss, as their mean shows. A slab's gap and edges are those of the whole thin slab at its k-points, surface states and underside included, so they aren't the material's own. Those points omit Γ, so they can overstate even the slab's gap, and serve only to compare states. Where a molecule has no bound empty level, its LUMO is a state of its box. The dipole is the whole cell's, and is positive where its positive end is on top.", "in_order": [{"state": "the surface before the step", "is": "a minimum", "bonded_neighbours_Å": {"Si11": "Si12 2.34, Ge23 2.35, Ge27 2.37", "Si12": "Si11 2.34, Ge24 2.41, Ge28 2.41"}, "loewdin_charges_e": {"Si11": 0.27, "Si12": -0.07, "mean of all atoms": 0.03}, "gap_eV": {"r²SCAN+rVV10": 0.79, "HSE06-D3(BJ)": 1.17}, "band_edges_from_the_vacuum_eV": {"r²SCAN+rVV10": {"highest_filled": -5.14, "lowest_empty": -4.35}, "HSE06-D3(BJ)": {"highest_filled": -5.27, "lowest_empty": -4.1}}, "dipole_e_Å": -0.18}, {"state": "the arriving gas", "is": "a molecule of SiH₄", "lengths_Å": {"Si145–H146": 1.48}, "stiff_vibrations_per_cm": [2237, 2242, 2243, 2244], "bonded_neighbours_Å": {"Si145": "H148 1.48, H147 1.48, H146 1.48, H149 1.48", "H146": "Si145 1.48"}, "loewdin_charges_e": {"Si145": 0.56, "H146": -0.08, "mean of all atoms": 0.05}, "homo_lumo_gap_eV": {"r²SCAN+rVV10": 8.81, "HSE06-D3(BJ)": 9.0}}, {"state": "the path's start", "is": "a minimum", "energy_eV": -0.36, "lengths_Å": {"Si145–Si12": 3.66, "H146–Si11": 1.83, "Si145–H146": 1.55}, "stiff_vibrations_per_cm": [1854, 2232, 2274, 2291], "bonded_neighbours_Å": {"Si11": "H146 1.83, Ge23 2.38, Ge27 2.38, Si12 2.39", "Si12": "Si11 2.39, Ge24 2.42, Ge28 2.42", "Si145": "H149 1.47, H148 1.47, H147 1.48, H146 1.55", "H146": "Si145 1.55, Si11 1.83"}, "loewdin_charges_e": {"Si11": 0.27, "Si12": -0.13, "Si145": 0.65, "H146": -0.09, "mean of all atoms": 0.03}, "gap_eV": {"r²SCAN+rVV10": 0.81, "HSE06-D3(BJ)": 1.19}, "dipole_e_Å": 0.17}, {"state": "the saddle", "is": "a saddle", "energy_eV": -0.08, "lengths_Å": {"Si145–Si12": 2.75, "H146–Si11": 1.6, "Si145–H146": 1.74}, "angles_deg": {"H146–Si145–Si12": 82, "Si145–H146–Si11": 114}, "imaginary_wavenumber_per_cm": 186, "stiff_vibrations_per_cm": [1727, 2129, 2196, 2241], "bonded_neighbours_Å": {"Si11": "H146 1.60, Ge23 2.38, Ge27 2.39, Si12 2.39, Si145 2.81", "Si12": "Ge24 2.39, Ge28 2.39, Si11 2.39, Si145 2.75", "Si145": "H149 1.48, H148 1.48, H147 1.50, H146 1.74, Si12 2.75, Si11 2.81", "H146": "Si11 1.60, Si145 1.74"}, "loewdin_charges_e": {"Si11": 0.24, "Si12": -0.12, "Si145": 0.62, "H146": -0.05, "mean of all atoms": 0.03}, "gap_eV": {"r²SCAN+rVV10": 0.82, "HSE06-D3(BJ)": 1.21}, "dipole_e_Å": -0.01}, {"state": "the path's end", "is": "a minimum", "energy_eV": -2.19, "lengths_Å": {"Si145–Si12": 2.33, "H146–Si11": 1.49, "Si145–H146": 4.1}, "stiff_vibrations_per_cm": [2158, 2179, 2201, 2209], "bonded_neighbours_Å": {"Si11": "H146 1.49, Ge23 2.39, Ge27 2.39, Si12 2.39", "Si12": "Si145 2.33, Si11 2.39, Ge28 2.38, Ge24 2.38", "Si145": "H147 1.49, H149 1.49, H148 1.49, Si12 2.33", "H146": "Si11 1.49"}, "loewdin_charges_e": {"Si11": 0.2, "Si12": 0.07, "Si145": 0.42, "H146": -0.04, "mean of all atoms": 0.03}, "gap_eV": {"r²SCAN+rVV10": 0.81, "HSE06-D3(BJ)": 1.19}, "dipole_e_Å": -0.1}]}, "structures": {"about": "Positions in Å of the reacting groups and the atoms that hold them, with the vacuum along +z. The slab is periodic in its plane, so two bonded atoms may be printed a cell apart. The minima and saddles are r²SCAN+rVV10's.", "the path's start": "Si11 8.66 7.73 15.12; Si12 10.95 7.74 15.82; Ge23 7.80 5.67 14.30; Ge24 11.49 5.94 14.30; Ge27 7.83 9.75 14.18; Ge28 11.43 9.49 14.21; Si145 8.14 7.83 18.16; H146 7.70 7.83 16.67; H147 6.85 7.88 18.88; H148 8.87 6.57 18.39; H149 8.96 9.04 18.37", "the saddle": "Si11 8.56 7.73 15.19; Si12 10.91 7.75 15.67; Ge23 7.80 5.66 14.29; Ge24 11.49 5.90 14.28; Ge27 7.82 9.77 14.18; Ge28 11.43 9.54 14.18; Si145 9.29 7.56 17.90; H146 8.05 7.79 16.70; H147 8.04 7.43 18.71; H148 9.97 6.25 18.06; H149 9.95 8.79 18.40", "the path's end": "Si11 8.39 7.74 15.46; Si12 10.78 7.72 15.48; Ge23 7.81 5.72 14.31; Ge24 11.48 5.83 14.22; Ge27 7.83 9.70 14.21; Ge28 11.43 9.57 14.14; Si145 11.92 7.78 17.52; H146 7.87 7.78 16.85; H147 11.64 6.57 18.33; H148 13.38 7.83 17.22; H149 11.54 8.99 18.29"}, "run_times": ["relaxations with the learned potential PET-MAD and D3(BJ) (144 atoms): 44 s on 8 vCPUs (AMD EPYC).", "r²SCAN+rVV10 relaxation in our DFT code, with the learned potential PET-MAD choosing the steps, 5 runs (144 to 149 atoms): 71 to 371 s each on 16 vCPUs (AMD EPYC).", "r²SCAN+rVV10 single point in our DFT code, with a search for lower electronic states, 8 runs (144 to 149 atoms): 222 to 488 s each on 16 vCPUs (AMD EPYC).", "search for the step's paths with the learned potential PET-MAD and D3(BJ), 2 runs (149 to 163 atoms): 1,800 to 3,628 s each on 16 vCPUs (AMD EPYC).", "r²SCAN+rVV10 relaxation of a molecule in our DFT code, with the learned potential PET-MAD choosing the steps (5 atoms): 19 s on 8 vCPUs (AMD EPYC).", "r²SCAN+rVV10 single point of a molecule in our DFT code, with a search for lower electronic states (5 atoms): 20 s on 8 vCPUs (AMD EPYC).", "r²SCAN+rVV10 search for saddles and their ends in our DFT code, with the learned potential PET-MAD choosing the steps (149 atoms): 1,881 s on 16 vCPUs (AMD EPYC).", "rev-vdW-DF2 single point of a molecule in our DFT code, with a search for lower electronic states (5 atoms): 10 s on 8 vCPUs (AMD EPYC).", "RPBE single point of a molecule in our DFT code, with a search for lower electronic states (5 atoms): 6 s on 8 vCPUs (AMD EPYC).", "HSE06-D3(BJ) single point of a molecule in our DFT code, with a search for lower electronic states (5 atoms): 15 s on 8 vCPUs (AMD EPYC).", "rev-vdW-DF2 single point in our DFT code, with a search for lower electronic states (144 atoms): 161 s on 16 vCPUs (AMD EPYC).", "RPBE single point in our DFT code, with a search for lower electronic states (144 atoms): 210 s on 16 vCPUs (AMD EPYC).", "HSE06-D3(BJ) single point in our DFT code, with a search for lower electronic states (144 atoms): 29 s on one H200.", "rev-vdW-DF2 single points on 3 structures in our DFT code, with a search for lower electronic states (149 atoms): 567 s on 16 vCPUs (AMD EPYC).", "RPBE single points on 3 structures in our DFT code, with a search for lower electronic states (149 atoms): 310 s on 16 vCPUs (AMD EPYC).", "HSE06-D3(BJ) single points on 3 structures in our DFT code, with a search for lower electronic states (149 atoms): 96 s on one H200.", "r²SCAN+rVV10 force constants by finite differences in our DFT code, 4 runs (144 to 149 atoms): 1,133 to 2,061 s each on 16 vCPUs (AMD EPYC).", "r²SCAN+rVV10 force constants by finite differences in our DFT code (5 atoms): 48 s on 8 vCPUs (AMD EPYC)."]}